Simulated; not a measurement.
{"formula": "Ba3MnUS6", "space_group": "R-3c", "property": "phonon spectrum", "method": {"name": "harmonic phonons by finite displacements in r²SCAN+rVV10", "program": "The DFT code for the forces and phonopy 4.13 for the interpolation, with our own scripts for the force constants and sums", "known_error": "In our tests of r²SCAN on magnetic insulators, mostly with a U, the highest optical frequency at Γ, without any longitudinal shift, was typically 1% from the measured one and at worst 35% (17 crystals), and the entropy, which lacks the spins' part, up to 22% too low (4)."}, "notes": ["The force constants are from frozen waves at 6 distinct wavevectors, on a superlattice that is at least 16 Å across.", "Its magnetic state has less symmetry than its space group, as has any distortion that comes with it, which can split modes, and where it makes two kinds of one named point, the softer is listed.", "The sums over the modes are given whether or not the crystal survives to each temperature, and leave out anharmonicity, thermal expansion and the spins' part.", "An instability between the calculated wavevectors could be missed, as could a weak one to a uniform strain.", "The Debye temperature is that of a Debye spectrum with the same mean frequency, and can lie far from the usual one, which rests on the sound waves.", "The dispersion's lines are in the reciprocal axes of the conventional cell, and run from Γ up to the wave that doubles the primitive cell. A point with * is interpolated, which is least sure for the lowest branches, and can make a real mode imaginary. At ζ = 0 the longitudinal modes have their shift for that direction. The moments make some equivalent directions unlike. Each line is only one of those, and its indices don't say which.", "Wavevectors q are in the reciprocal axes of the conventional cell.", "The vibrations are calculated without spin–orbit coupling, which can shift them with such heavy atoms.", "The remaining notes are on the crystal's structure and ground state.", "A partly filled 5f shell has several states in r²SCAN, and a calculation can end in one that is up to 0.1 eV per atom above the lowest, with another gap and another ranking of the magnetic orders.", "The ground state's moments on uranium are the spins alone, without the orbital moments that spin–orbit coupling brings. The real moments on uranium, and their order, may be quite different, or they may vanish.", "r²SCAN puts the filled 5f levels of uranium too high and the empty ones too low, so the real gap may be much wider than r²SCAN's.", "With spin–orbit coupling a gap in r²SCAN+rVV10 is usually too narrow, so it needn't be nearer the real one than the gap without.", "r²SCAN+rVV10 can choose the wrong magnetic order, or give one to a crystal that really has none."], "caution": "The crystal's structure or ground state is in some doubt; see the notes after the results.", "values": {"has_imaginary_modes": false, "highest_frequency_cm-1": 319, "optical_frequencies_at_gamma_cm-1": [62, 62, 73, 75, 78, 78, 79, 79, 79, 82, 88, 88, 88, 91, 91, 93, 93, 98, 116, 116, 116, 116, 120, 127, 127, 137, 141, 145, 146, 159, 159, 163, 168, 168, 169, 172, 172, 172, 178, 178, 190, 190, 211, 211, 215, 215, 234, 234, 239, 241, 241, 243, 244, 244, 261, 261, 265, 265, 266, 266, 272, 318, 319], "frequencies_at_zone_boundary_cm-1": {"q = (1/2, 0, 1/2)": [43, 43, 49, 49, 71, 71, 75, 75, 78, 78, 80, 80, 84, 84, 86, 86, 89, 89, 95, 95, 101, 101, 108, 108, 123, 123, 127, 127, 135, 135, 146, 146, 163, 163, 165, 165, 168, 168, 177, 177, 178, 178, 192, 192, 194, 194, 219, 219, 227, 227, 236, 236, 239, 239, 249, 249, 255, 255, 263, 263, 270, 270, 292, 292, 316, 316], "q = (0, 1/2, 1)": [51, 54, 55, 64, 64, 65, 69, 71, 74, 78, 79, 82, 85, 85, 87, 87, 89, 92, 95, 99, 101, 107, 109, 113, 117, 118, 122, 125, 128, 135, 145, 158, 158, 160, 160, 161, 168, 169, 170, 175, 179, 181, 182, 188, 193, 207, 212, 212, 219, 233, 234, 235, 239, 244, 244, 252, 252, 261, 268, 272, 273, 280, 285, 291, 312, 318], "q = (0, 0, 3/2)": [63, 63, 63, 63, 71, 71, 72, 72, 72, 72, 75, 75, 80, 80, 80, 80, 97, 97, 98, 98, 98, 98, 113, 113, 121, 121, 121, 121, 124, 124, 160, 160, 161, 161, 161, 161, 169, 169, 173, 173, 173, 173, 197, 197, 197, 197, 206, 206, 228, 228, 228, 228, 240, 240, 240, 240, 268, 268, 278, 278, 278, 278, 283, 283, 312, 312]}, "dispersion_cm-1": {"(ζ, 0, 0)": {"ζ = 0": [0, 0, 0, 62, 62, 73, 75, 79, 79, 79, 79, 79, 82, 88, 88, 88, 91, 91, 93, 95, 98, 116, 116, 116, 116, 120, 127, 137, 137, 141, 145, 146, 159, 159, 163, 168, 168, 169, 172, 173, 178, 178, 190, 190, 192, 211, 211, 215, 215, 234, 238, 239, 241, 241, 243, 244, 260, 261, 261, 265, 265, 266, 272, 299, 318, 319], "ζ = 3/4*": [50, 53, 55, 56, 67, 69, 71, 74, 75, 78, 79, 80, 81, 85, 87, 88, 91, 94, 95, 98, 103, 104, 107, 108, 120, 121, 124, 126, 129, 131, 151, 156, 158, 159, 160, 163, 163, 171, 174, 175, 176, 180, 182, 188, 192, 207, 208, 215, 220, 234, 235, 237, 241, 242, 242, 243, 260, 264, 266, 268, 273, 280, 288, 292, 311, 318], "ζ = 3/2": [51, 54, 55, 64, 64, 65, 69, 71, 74, 78, 79, 82, 85, 85, 87, 87, 89, 92, 95, 99, 101, 107, 109, 113, 117, 118, 122, 125, 128, 135, 145, 158, 158, 160, 160, 161, 168, 169, 170, 175, 179, 181, 182, 188, 193, 207, 212, 212, 219, 233, 234, 235, 239, 244, 244, 252, 252, 261, 268, 272, 273, 280, 285, 291, 312, 318]}, "(ζ, ζ, 0)": {"ζ = 0": [0, 0, 0, 62, 62, 73, 75, 79, 79, 79, 79, 79, 82, 88, 88, 88, 91, 91, 93, 95, 98, 116, 116, 116, 116, 120, 127, 137, 137, 141, 145, 146, 159, 159, 163, 168, 168, 169, 172, 173, 178, 178, 190, 190, 192, 211, 211, 215, 215, 234, 238, 239, 241, 241, 243, 244, 260, 261, 261, 265, 265, 266, 272, 299, 318, 319], "ζ = 1/3*": [40, 44, 58, 62, 63, 68, 71, 74, 77, 78, 79, 80, 83, 84, 84, 87, 92, 92, 97, 97, 102, 106, 106, 111, 117, 120, 128, 129, 131, 137, 145, 151, 160, 160, 161, 163, 168, 169, 171, 174, 177, 183, 184, 187, 193, 207, 209, 215, 218, 235, 235, 236, 239, 243, 245, 252, 254, 260, 261, 267, 273, 278, 283, 295, 314, 319], "ζ = 1/2": [51, 54, 55, 64, 64, 65, 69, 71, 74, 78, 79, 82, 85, 85, 87, 87, 89, 92, 95, 99, 101, 107, 109, 113, 117, 118, 122, 125, 128, 135, 145, 158, 158, 160, 160, 161, 168, 169, 170, 175, 179, 181, 182, 188, 193, 207, 212, 212, 219, 233, 234, 235, 239, 244, 244, 252, 252, 261, 268, 272, 273, 280, 285, 291, 312, 318]}, "(0, 0, ζ)": {"ζ = 0": [0, 0, 0, 62, 62, 73, 75, 79, 79, 79, 79, 79, 82, 88, 88, 88, 91, 91, 93, 93, 98, 116, 116, 116, 116, 120, 127, 127, 138, 141, 145, 146, 159, 159, 163, 168, 168, 169, 172, 172, 178, 178, 190, 190, 211, 211, 215, 215, 234, 234, 239, 241, 241, 243, 244, 244, 254, 261, 261, 265, 265, 266, 272, 296, 318, 319], "ζ = 3/4*": [40, 40, 61, 61, 68, 68, 68, 71, 80, 80, 80, 81, 82, 83, 84, 88, 90, 90, 97, 97, 98, 107, 107, 116, 121, 121, 124, 124, 128, 130, 154, 159, 159, 160, 161, 162, 162, 172, 172, 172, 182, 182, 183, 193, 193, 199, 199, 223, 223, 235, 235, 239, 239, 242, 242, 252, 257, 257, 263, 265, 279, 283, 283, 294, 312, 318], "ζ = 3/2": [63, 63, 63, 63, 71, 71, 72, 72, 72, 72, 75, 75, 80, 80, 80, 80, 97, 97, 98, 98, 98, 98, 113, 113, 121, 121, 121, 121, 124, 124, 160, 160, 161, 161, 161, 161, 169, 169, 173, 173, 173, 173, 197, 197, 197, 197, 206, 206, 228, 228, 228, 228, 240, 240, 240, 240, 268, 268, 278, 278, 278, 278, 283, 283, 312, 312]}}, "density_of_states": {"bin_width_cm-1": 20, "percent_of_modes": [0, 1, 4, 11, 14, 7, 8, 4, 13, 6, 4, 8, 6, 7, 3, 3]}, "mean_frequency_cm-1": 160, "mean_frequency_by_element_cm-1": {"Ba": 90, "Mn": 140, "U": 100, "S": 209}, "debye_temperature_of_the_mean_frequency_K": 308, "widest_gap_cm-1": 11, "branch_groups": [{"branches": 64, "range_cm-1": [0, 299], "kinetic_energy_percent": {"S": 53, "Ba": 28}}, {"branches": 2, "range_cm-1": [310, 319], "kinetic_energy_percent": {"S": 99}}], "zero_point_energy_meV_per_atom": 29.8, "vibrational_free_energy_meV_per_atom": {"50 K": 29, "100 K": 25, "200 K": 4, "298 K": -27, "600 K": -167, "1000 K": -411}, "vibrational_entropy_J_per_K_mol_atoms": {"50 K": 4.2, "100 K": 12.6, "200 K": 26.1, "298 K": 35.3, "600 K": 52.1, "1000 K": 64.8}, "isochoric_heat_capacity_J_per_K_mol_atoms": {"50 K": 8.1, "100 K": 16.3, "200 K": 22.0, "298 K": 23.5, "600 K": 24.6, "1000 K": 24.8}, "isochoric_specific_heat_at_298_K_J_per_g_K": 0.288, "mean_on_site_force_constant_N_per_m": {"Ba": 73, "Mn": 71, "U": 190, "S": 89}, "rms_displacement_along_one_axis_at_298_K_Å": {"Ba": 0.095, "Mn": 0.103, "U": 0.079, "S": 0.096}, "rms_displacement_along_one_axis_at_0_K_Å": {"Ba": 0.039, "Mn": 0.05, "U": 0.03, "S": 0.054}, "rms_displacement_by_axis_at_298_K_Å": {"Ba": {"c": 0.096, "perpendicular to c": 0.095}, "Mn": {"c": 0.089, "perpendicular to c": 0.109}, "U": {"c": 0.072, "perpendicular to c": 0.083}, "S": {"c": 0.091, "perpendicular to c": 0.099}}}, "structure": {"cell": {"a": 12.041, "c": 13.624}, "sites": [["Ba", "18e", 0.3802, 0, 0.25], ["Mn", "6b", 0, 0, 0], ["U", "6a", 0, 0, 0.25], ["S", "36f", 0.0258, 0.1805, 0.3825]], "relaxed_in": "r²SCAN+rVV10", "starting_structure": "a calculated one from the Materials Project"}, "ground_state": {"method": "r²SCAN+rVV10", "program": "dft", "energy_above_hull_meV_per_atom": 0, "magnetic_order": "antiferromagnetic", "kind_of_order_is_decided_in_this_method": false}, "notes_on_the_results": {"notes": ["The LO–TO splitting is from Born charges and ε∞ found by perturbation theory with PBEsol+U, on the crystal as relaxed in PBEsol+U, with a U of 3.9 eV on Mn and 4 eV on uranium, so the longitudinal modes and the highest frequency are less sure than the rest.", "The optical frequencies at Γ are without the shift of the longitudinal modes, which takes none above the highest.", "The zone's boundary is listed only where a wave doubles the cell. The softest mode there has 46% of its kinetic energy on Ba, 32% on U and 18% on S, and moves the atoms mostly perpendicular to c. Ba moves furthest.", "The forces are those of its calculated antiferromagnetic order at 0 K.", "The remaining notes are on the crystal's structure and ground state.", "The magnetic order is undecided, since the states that were compared may fill their orbitals differently.", "The ground state's band edges weren't searched for again with spin–orbit coupling, so its gap with that may be too wide."]}, "run_times": {"this_property": ["r²SCAN+rVV10 single point, 58 runs (44 atoms, 64 k-points, spin-polarised): 5.7 to 37 min each on 16 vCPUs, summing to 18 h.", "r²SCAN+rVV10 single point, 103 runs (88 atoms, 32 k-points, spin-polarised): 19 to 39 min each on 32 vCPUs, summing to 42 h.", "PBEsol+U single point, 3 runs (44 atoms, spin-polarised): from 24 s (12 k-points) to 91 s (40 k-points) on 16 vCPUs (AMD EPYC), summing to 2.5 min.", "PBEsol+U search for the lowest filling of the orbitals (44 atoms, 4 k-points, spin-polarised, light settings): 2.6 min on 4 vCPUs (AMD EPYC).", "PBEsol+U relaxation (44 atoms, 12 k-points, spin-polarised, 5 steps): 2.5 min on 16 vCPUs (AMD EPYC).", "PBEsol+U single point with band energies, 2 runs (44 atoms, 40 k-points, spin-polarised): 92 s (bands at 25 k-points) and 3.9 min (bands at 63 k-points) on 16 vCPUs (AMD EPYC).", "PBEsol+U DFPT permittivity and Born charges with their ground state (44 atoms, 16 k-points, 128-point k-mesh for the field's response in a reduced basis, spin-polarised): 13 min on 32 vCPUs (AMD EPYC).", "phonopy, phonon spectrum and thermal properties from given force constants (22 atoms): 10 s on 4 vCPUs (Intel Xeon).", "phonopy, phonon density of states from given force constants (22 atoms): 2 s on 4 vCPUs (Intel Xeon).", "phonopy, phonon dispersion from given force constants (22 atoms): 3 s on 4 vCPUs (Intel Xeon).", "Together these used 1633 vCPU-hours."]}}